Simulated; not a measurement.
{"formula": "Y4Cu3Al", "space_group": "Pmm2", "property": "Bader charges", "method": {"name": "r²SCAN, with Bader's analysis of the density", "program": "our DFT code", "known_error": "In our tests on over 100 crystals, our DFT code's and VASP's mean charges of an element differed by 0.01 e in the median, and by about 0.3 e at most, in perchlorates, where our DFT code's match a calculation with all the electrons."}, "notes": ["Sites are numbered by element in the order of the structure's list, and are given only where an element's atoms differ by 0.05 e or more.", "A Bader charge is not an oxidation state: in a salt it's usually smaller, and in an alloy it also counts how the atoms share the space.", "Our own script averages the atoms' charges, and gives any maximum of the density on a bond between two like atoms of a non-metal or metalloid to those atoms.", "Electrons between the atoms, as in an electride, count as an atom's unless the density has a maximum there."], "caution": "The crystal's structure or ground state is in some doubt; see the notes after the results.", "structure": {"cell": {"a": 3.803, "b": 4.422, "c": 10.692}, "sites": [["Y", "1a", 0, 0, 0], ["Y", "1b", 0, 0.5, 0.3092], ["Y", "1c", 0.5, 0, 0.5137], ["Y", "1d", 0.5, 0.5, 0.7847], ["Cu", "1a", 0, 0, 0.7155], ["Cu", "1b", 0, 0.5, 0.5851], ["Cu", "1c", 0.5, 0, 0.2198], ["Al", "1d", 0.5, 0.5, 0.0855]], "relaxed_in": "r²SCAN", "starting_structure": "a calculated one from the Alexandria database"}, "values": {"mean_charges_e": {"Y": 1.47, "Cu": -1.58, "Al": -1.13}, "charges_of_unlike_sites_e": {"Y1": 1.43, "Y2": 1.46, "Y3": 1.48, "Y4": 1.5, "Cu1": -1.47, "Cu2": -1.52, "Cu3": -1.75}, "mean_basin_volumes_Å3": {"Y": 18.3, "Cu": 26.2, "Al": 27.9}}, "ground_state": {"method": "r²SCAN", "program": "our DFT code", "energy_above_hull_meV_per_atom": 42, "magnetic_order": "ferromagnetic", "kind_of_order_is_decided_in_this_method": false}, "notes_on_the_results": {"notes": ["The remaining notes are on the crystal's structure and ground state.", "The magnetic order is undecided, since a rougher run with opposed spins, which are slight within the atomic spheres, ended near or below parallel spins and wasn't followed up. DFT often gives a metal weak moments that the real one lacks, so this one's may not be real."]}, "run_times": {"this_property": ["Our DFT code, r²SCAN single point with Bader charges (8 atoms, 528 k-points, spin-polarised): 55 s on 16 vCPUs (AMD EPYC)."]}}